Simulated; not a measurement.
{"kind": "the pinning of a ferroelectric domain wall by a point defect", "material": "HfO₂", "phase": "the polar orthorhombic phase (Pca2₁), with its long axis a, its polar and spacer layers of oxygen stacked along b, and its polar axis c. Its non-polar parent is taken as the cubic fluorite", "condition": "on its own relaxed lattice", "wall": "head-to-tail 90° wall on (011), a twin that exchanges b and c, by the operation (a,c,b)", "domains": "B is A under the operation (a,c,b) about a cation's site of the cubic fluorite. The tetragonal pattern is the oxygen columns' alternating shift along a.", "route": "As the wall moves, each oxygen stays within its own tetrahedron of cations.", "defect": "La in place of Hf, with a charge of −1", "site": "at (0, 0, 0) of the non-polar parent's cell", "method": "Plane-wave PAW DFT at 0 K, with no applied field and no zero-point energy, in our DFT code, whose builds are named with the runs below. The main method is r²SCAN+rVV10, on whose forces the structures were relaxed. The periodic cell has 264 sites and two walls, and is 39 Å long. Its vectors are held at the clean cell's, midway through a step. The defect repeats every 8.8 Å along the wall, one to 74 Å², and every energy is for that area. A uniform background balances its charge, with no correction. Its images make a charged sheet, whose field can attract a wall that is more polarisable than a domain. One wall was put at 4 places, 3.6 Å apart. At each, the defect began on its own site, wherever the switching had carried that, and its diffusion wasn't searched. Deep in a domain the defect lies 11.8 Å or more from either wall. Each time DFT relaxed it, the learned potential PET-MAD then relaxed 11 shaken copies, and DFT tried the lowest other forms that it found, and those from the wall's other places, if any. PET-MAD also relaxed up to 10 starts each time with one nearby oxygen moved by about 1 Å. DFT tried up to three low forms from those, and any like forms from the other places, short of a hop, which lowered none of the structures. A wall's stated distance leaves out any slide or lean of under a fifth of a step. At its lowest place, the host's moves and any empty site count from a clean cell whose wall lies only about there, which can shift them by 0.1 Å or more. A climbing elastic band joins each place to the next. It began on the clean wall's path, and on another too where PET-MAD found a lower one from other orders of the moving rows. The values in r²SCAN, PBEsol, LDA and HSE06 are single points on the main method's structures, stretched to each one's own lattice, which tend to agree better than separate relaxations would. Our DFT code's energies are on a shifted 2×2×1 k-mesh, at a cutoff of 540 eV (510 in HSE06). Its search for lower electronic states was on for each of those points, which were closed shells, without spin.", "numerical_checks": "For 55 cases in AlN, GaN and ZnO, a cell of 1.5 or 2 times the area, with longer columns, changed 54 bindings by 0.012 eV on average (7% of their mean size, and 0.15 eV at most, though some under 0.04 eV rose by half or more), and one by 0.22 eV, or 46% (GaN's N vacancy with a charge of +3, which took another form in the wider cell). But the barrier through the defect, less the clean wall's, fell in 46 of the 47 that have one, on average by about 100% of its mean size, and in nine enough to change its sign. For three defects in PbTiO₃, at 2.25 times the area, those two changes were 27% and 87%. For six at HfO₂'s Pbca wall, at twice the area, they were 7% and 104%, and for a charged vacancy the second changed sign. At another of HfO₂'s (010) walls three bindings fell by 8 to 38%, most for a charged vacancy that had held the wall partway through a step. So barriers, and such bindings, hold only for the cell that is named. Other walls of fluorites, and the niobates, hadn't been compared so. In 16 cases VASP's bindings on the same structures differed by 4% on average. Three times as many shaken copies changed none of 15 defects in AlN, HfO₂ and PbTiO₃ by over 1 meV, but shakes can miss a lower form altogether. Only fluorites can have had such starts, and the method says if they did. ", "series": ["The head-to-tail 90° wall on (011), a twin that exchanges b and c, by the operation (a,c,b), moving so that each oxygen stays within its own tetrahedron of cations, in HfO₂, on its own relaxed lattice, with a defect at (0, 0, 0) of the non-polar parent's cell, in a supercell of 264 sites, changing the defect", "The head-to-tail 90° wall on (011), a twin that exchanges b and c, by the operation (a,c,b), moving so that each oxygen stays within its own tetrahedron of cations, with La in place of a cation, with a charge of −1, at (0, 0, 0) of the non-polar parent's cell, in a supercell of 264 sites, changing the crystal"], "lab_check": "No measured wall energy, barrier or binding energy was found for HfO₂ or ZrO₂, so these values are unchecked. Of the first twelve 180° walls calculated in Hf₀.₅Zr₀.₅O₂, the main method's lowest is the one that is locally Pbca, which is the one that has been imaged (PMC8814215). That is a weak test, since earlier calculations agree. A preprint's line scans find more La at two of HfO₂'s walls than in the domains (arXiv:2603.15041), and our mark, set beforehand, was that La paired with a vacancy binds by over 0.05 eV at more than half of the walls. It does so at four of the six that were calculated, one of them by only 0.07 eV, and the other two give no binding, since the vacancy hops. That too is weak, as it tests only a sign, and our rule for telling a hop was settled after those runs.", "doubts": ["Some of these results are doubtful; see the notes after them."], "frame": "The wall lies in the xy plane, with the domain A above it and B below, and a step moves it upwards, so that B grows. From the non-polar parent, A's cations are shifted against its anions towards +x, and B's towards −x, and at a 90° wall both towards +z as well. A row is a line of atoms along x.", "meanings": "The binding energy is how far the lowest of the wall's places lies below the defect deep in the domain that it prefers. It's about zero or negative for a defect that repels the wall. The highest climb is the largest rise from any place to a later one as the wall passes, where steps beyond those calculated are taken to have the clean barrier.", "binding_energy_eV": {"r²SCAN+rVV10": 0.174, "r²SCAN": 0.158, "PBEsol": 0.155, "LDA": 0.184, "HSE06": 0.153}, "energy_deep_in_B_less_that_deep_in_A_eV": {"r²SCAN+rVV10": 0.0, "r²SCAN": 0.0, "PBEsol": 0.001, "LDA": 0.001, "HSE06": 0.001}, "clean_wall's_barrier_eV": {"r²SCAN+rVV10": 0.069, "r²SCAN": 0.064, "PBEsol": 0.079, "LDA": 0.088, "HSE06": 0.06}, "highest_climb_to_pass_the_defect_upwards_and_downwards_eV": {"r²SCAN+rVV10": [0.324, 0.498], "r²SCAN": [0.292, 0.451], "PBEsol": [0.295, 0.45], "LDA": [0.323, 0.507], "HSE06": [0.274, 0.427]}, "agreement": "The methods agree on the sign of the defect's binding energy to the wall, and span 17% of the largest value. The methods agree on the sign of the highest climb to pass the defect, in the harder direction, less the clean wall's barrier, and span 14% of the largest value.", "as_the_wall_passes": {"states": ["defect deep in A", "wall 6.0 Å below the defect", "top of band 1", "wall 2.3 Å above the defect", "defect deep in B"], "energies_eV": {"r²SCAN+rVV10": [0.0, 0.108, 0.324, -0.174, 0.0], "r²SCAN": [0.0, 0.092, 0.292, -0.158, 0.0], "PBEsol": [0.0, 0.084, 0.295, -0.155, 0.001], "LDA": [0.0, 0.095, 0.323, -0.184, 0.001], "HSE06": [0.0, 0.088, 0.274, -0.153, 0.001]}}, "in_r²SCAN+rVV10": {"clean_wall_energy_mJ_per_m2": 348, "single_domain": {"lattice_Å": {"a": 5.231, "b": 5.018, "c": 5.043}, "change_of_polarisation_as_the_wall_passes_by_Berry_phases_µC_per_cm2": 76.6}, "deep_in_A": {"La in place of Hf": {"distances_to_the_nearest_counter_ions_Å": [2.21, 2.3, 2.37, 2.41, 2.42, 2.44, 2.45, 3.04], "Bader_charge": 2.14}, "furthest_move_of_a_host_atom": "O, by 0.30 Å"}, "deep_in_B": {"La in place of Hf": {"distances_to_the_nearest_counter_ions_Å": [2.2, 2.3, 2.37, 2.41, 2.42, 2.44, 2.45, 3.04], "Bader_charge": 2.14}, "furthest_move_of_a_host_atom": "O, by 0.30 Å"}, "at_the_lowest_of_the_wall's_places": {"La in place of Hf": {"distances_to_the_nearest_counter_ions_Å": [2.22, 2.32, 2.41, 2.41, 2.42, 2.43, 2.51, 2.89], "Bader_charge": 2.14}, "furthest_move_of_a_host_atom": "O, by 0.31 Å"}}, "from_the_last_filled_level_to_the_first_empty_one_on_the_k-mesh_deep_in_A_deep_in_B_and_at_the_lowest_place_eV": {"about": "The charged sheet bends the bands across this cell, which can narrow these by 1 eV or more, and in a squat cell its images can widen them. So they're neither the crystal's gap nor a lone defect's level.", "r²SCAN+rVV10": [4.69, 4.7, 4.75], "HSE06": [5.81, 5.81, 5.85], "with_the_walls_and_no_defect": {"r²SCAN+rVV10": 4.98, "HSE06": 6.11}}, "structure_in_r²SCAN+rVV10": {"about": "The atoms within 3.9 Å of the defect at the lowest of the wall's places, in Å from it.", "atoms": ["La 0.000 0.000 0.000", "O -1.971 -0.872 -0.522", "O 1.879 -1.350 -0.093", "O 0.057 1.198 2.085", "O 0.736 0.784 -2.155", "O -1.403 1.968 -0.091", "O 1.926 1.473 0.095", "O 0.193 -1.659 1.874", "O 0.067 -1.791 -2.272", "Hf 3.494 -0.109 -0.014", "Hf 1.796 2.494 -1.760", "O -1.230 -3.326 -0.135", "Hf 0.210 -0.243 3.564", "Hf -1.583 2.652 1.885", "Hf -1.679 -2.645 1.849", "O -1.724 -0.837 3.095", "Hf -1.942 -2.457 -1.857", "Hf 1.841 2.537 1.859", "Hf -0.098 -0.158 -3.684", "Hf 1.800 -2.754 -1.723", "Hf -3.778 -0.158 -0.020", "Hf 1.989 -2.694 1.821", "Hf -1.911 2.793 -1.840"]}, "notes_on_the_results": {"doubts": ["The potential steps by 0.10 V at the wall, and the periodic cell distorts that, which can move this charged defect's energies by about 0.05 eV.", "At 2 of its places the flat wall was no minimum, and all or part of it moved with no barrier.", "At its lowest place the wall is partway through a step. Holding it there costs more for a larger area, so the binding depends on the defects' spacing."]}, "run_times": ["r²SCAN+rVV10 relaxation of the unit cell in our DFT code, with starts or steps proposed by the learned potential PET-MAD, and its Berry phases (12 atoms): 73 s on 8 vCPUs (AMD EPYC).", "r²SCAN+rVV10 relaxations and elastic bands of a clean wall in our DFT code, with starts or steps proposed by the learned potential PET-MAD (132 atoms): 3,622 s on 8 vCPUs (AMD EPYC).", "r²SCAN+rVV10 single points in our DFT code, with a search for lower electronic states (132 atoms): 1,053 s on 8 vCPUs (AMD EPYC).", "r²SCAN+rVV10 relaxations and elastic bands of the clean wall in the defect's cell, in our DFT code, with starts or steps proposed by the learned potential PET-MAD (264 atoms): 4,125 s on 32 vCPUs (AMD EPYC).", "r²SCAN+rVV10 relaxations of the defect with the wall at one place, in our DFT code, with starts or steps proposed by the learned potential PET-MAD, 6 runs (264 atoms): 371 to 734 s each on 16 vCPUs (AMD EPYC).", "r²SCAN+rVV10 relaxations in our DFT code, where the defect's forms at the wall's places differed, from each other's (264 atoms): 4,722 s on 16 vCPUs (AMD EPYC).", "a search by the learned potential PET-MAD for forms of the defect with one anion moved far, and r²SCAN+rVV10 relaxations in our DFT code of any low ones, 6 runs: 108 to 239 s each on 16 vCPUs (AMD EPYC, Intel Xeon).", "r²SCAN+rVV10 elastic bands of one step of the wall, in our DFT code, with starts or steps proposed by the learned potential PET-MAD (264 atoms): 3,796 s on 16 vCPUs (AMD EPYC).", "r²SCAN+rVV10 single points in our DFT code, with a search for lower electronic states, 2 runs (264 atoms): 2,126 to 2,568 s each on 16 vCPUs (AMD EPYC).", "r²SCAN relaxation of the unit cell in our DFT code, with starts or steps proposed by the learned potential PET-MAD, and its Berry phases (12 atoms): 61 s on 8 vCPUs (AMD EPYC).", "r²SCAN single points in our DFT code, with a search for lower electronic states, 2 runs (264 atoms): 1,973 to 2,796 s each on 16 vCPUs (AMD EPYC, Intel Xeon).", "PBEsol relaxation of the unit cell in our DFT code, with starts or steps proposed by the learned potential PET-MAD, and its Berry phases (12 atoms): 63 s on 8 vCPUs (AMD EPYC).", "PBEsol single points in our DFT code, with a search for lower electronic states, 2 runs (264 atoms): 509 to 567 s each on 16 vCPUs (AMD EPYC).", "LDA relaxation of the unit cell in our DFT code, with starts or steps proposed by the learned potential PET-MAD, and its Berry phases (12 atoms): 55 s on 8 vCPUs (AMD EPYC).", "LDA single points in our DFT code, with a search for lower electronic states, 2 runs (264 atoms): 508 to 550 s each on 16 vCPUs (AMD EPYC).", "HSE06 relaxation of the unit cell in our DFT code, with starts or steps proposed by the learned potential PET-MAD (12 atoms): 63 s on 8 vCPUs (AMD EPYC).", "HSE06 single points in our DFT code, with a search for lower electronic states (264 atoms): 263 s on one H100.", "HSE06 single points in our DFT code, with a search for lower electronic states (264 atoms): 249 s on one H200."]}